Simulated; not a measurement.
{"formula": "LaPdPtAl2", "space_group": "P4/nmm", "property": "relaxed structure and formation energy", "method": {"name": "r²SCAN", "program": "dft", "known_error": "On alloys and other crystals with few anions or none in our tests, it missed measured formation enthalpies by 0.05 eV per atom and volumes by 1.5% on average. Its competing phases and elements may have used any of our builds. Put on one zero, their energies agreed within 0.13 meV per atom in nine of ten, but about one magnetic run in fifty ended in another state."}, "notes": ["A learned potential took the relaxation's first steps, and DFT finished it. No distortion of lower symmetry was looked for, except any that an order of spins or orbitals brings, so the crystal may be unstable against one.", "The values with spin–orbit coupling rest on a further run, with no atom moved. All the others leave it out.", "The hull is built from a list of measured and predicted phases of these elements, in the same method. Most of those were relaxed by a learned potential and then loosely by DFT, which in a few left the potential's cell as it was.", "In our tests the cohesive energies of 22 transition metals missed by 0.4 eV per atom on average, and a compound carries its elements' errors in proportion.", "The states at the Fermi level are averaged over about 0.1 eV.", "A label such as Al1 counts that element's sites, in the structure's order.", "The formation energy is relative to double hcp La, fcc Pd (ferromagnetic in r²SCAN, unlike the real metal; the moments lower that metal by about 10 meV per Pd atom), fcc Pt and fcc Al.", "Our list of phases has no other structure of this formula, so none was compared."], "structure": {"origin_choice": 2, "cell": {"a": 4.41, "c": 10.07}, "sites": [["La", "2c", 0.25, 0.25, 0.25], ["Pd", "2a", 0.75, 0.25, 0], ["Pt", "2c", 0.25, 0.25, 0.6312], ["Al", "2b", 0.75, 0.25, 0.5], ["Al", "2c", 0.25, 0.25, 0.8788]], "relaxed_in": "r²SCAN", "before_relaxation": {"source": "a calculated one from the Open Quantum Materials Database", "space_group": "P4/nmm", "origin_choice": 2, "cell": {"a": 4.427, "c": 10.087}, "sites": [["La", "2c", 0.25, 0.25, 0.2492], ["Pd", "2a", 0.75, 0.25, 0], ["Pt", "2c", 0.25, 0.25, 0.6301], ["Al", "2b", 0.75, 0.25, 0.5], ["Al", "2c", 0.25, 0.25, 0.8771]]}}, "values": {"formation_energy_eV_per_atom": -1.075, "energy_above_hull_meV_per_atom": 0, "cohesive_energy_eV_per_atom": 5.25, "band_gap_eV": 0.0, "states_at_fermi_level_per_eV_per_atom": 0.66, "unenhanced_sommerfeld_coefficient_mJ_per_K2_per_mol_of_atoms": 1.56, "density_g_per_cm3": 8.38, "volume_Å3_per_atom": 19.59, "magnetic_order": "none", "formation_energy_with_spin_orbit_eV_per_atom": -1.074, "band_gap_with_spin_orbit_eV": 0.0, "states_at_fermi_level_with_spin_orbit_per_eV_per_atom": 0.62, "dimensions_of_bonding": 3, "is_polar": false, "nearest_neighbours_Å": {"Pt–Al": 2.49, "Pd–Al": 2.52, "La–Pt": 3.34}, "neighbours": {"La": "4 Pt at 3.34 Å, 4 Pd at 3.35 Å and 8 Al (4 at 3.35 and 4 at 3.38 Å)", "Pd": "4 Al at 2.52 Å, 4 Pd at 3.12 Å and 4 La at 3.35 Å", "Pt": "5 Al (1 at 2.49 and 4 at 2.57 Å) and 4 La at 3.34 Å", "Al1": "4 Pt at 2.57 Å, 4 Al at 3.12 Å and 4 La at 3.35 Å", "Al2": "1 Pt at 2.49 Å, 4 Pd at 2.52 Å and 4 La at 3.38 Å"}, "lowest_mixture_of_other_formulas": [{"formula": "La3Pt4Al4", "space_group": "Immm", "share_of_atoms": 0.55, "formation_energy_eV_per_atom": -1.185, "structure_is_from": "Alexandria"}, {"formula": "LaPd2Al3", "space_group": "P6/mmm", "share_of_atoms": 0.15, "formation_energy_eV_per_atom": -0.877, "structure_is_from": "the Materials Project"}, {"formula": "LaPd3Al2", "space_group": "Pnma", "share_of_atoms": 0.15, "formation_energy_eV_per_atom": -0.915, "structure_is_from": "OQMD"}, {"formula": "PdAl", "space_group": "P2_13", "share_of_atoms": 0.15, "formation_energy_eV_per_atom": -0.926, "structure_is_from": "the Materials Project"}], "energy_above_that_mixture_meV_per_atom": -16}, "notes_on_the_results": {"notes": ["The relaxed crystal is itself among the listed phases, one from OQMD.", "No lower state came from starting with parallel or opposed spins."]}, "run_times": {"relaxation_and_ground_state": ["The learned potential PET-MAD, first guess at the structure, which DFT may not use (10 atoms): 17 s on 4 vCPUs (AMD EPYC).", "r²SCAN single point, 8 runs (10 atoms): from 9 s (192 k-points, light settings) to 25 s (192 k-points, spin-polarised, light settings) on 4 vCPUs (AMD EPYC), summing to 2.1 min.", "r²SCAN single point, 4 runs (20 atoms, spin-polarised, light settings): from 10 s (98 k-points) to 25 s (96 k-points) on 16 vCPUs (AMD EPYC), summing to 65 s.", "r²SCAN relaxation (10 atoms, 196 k-points, 5 steps): 16 s on 4 vCPUs (AMD EPYC).", "r²SCAN relaxation (10 atoms, 432 k-points, 5 steps): 14 s on 16 vCPUs (AMD EPYC).", "r²SCAN single point with band energies (10 atoms, 256 k-points, bands at 115 k-points): 9 s on 16 vCPUs (AMD EPYC).", "r²SCAN single point with density of states (10 atoms, 147 k-points, 1,176-point k-mesh for the density of states): 10 s on 16 vCPUs (AMD EPYC).", "r²SCAN+SOC single point with density of states (10 atoms, 147 k-points, 1,176-point k-mesh for the density of states): 24 s on 16 vCPUs (AMD EPYC).", "Together these used 43 vCPU-minutes."]}}